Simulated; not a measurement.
{"formula": "Cs2LiTlCl6", "space_group": "Fm-3m", "property": "electric field gradients and quadrupole couplings", "method": {"name": "r²SCAN+rVV10", "program": "dft", "known_error": "In our tests on 74 crystals, 83 quadrupole couplings of various elements lay typically 10% from the measured ones, and within 25% four times in five, though small ones can be far off."}, "notes": ["The gradients are for atoms at rest. Vzz is the tensor's principal value of largest size. A coupling is the size of eQVzz/h, for the isotope's tabulated quadrupole moment Q (Stone, IAEA, INDC(NDS)-0833, 2021).", "Spin–orbit coupling is left out, which can move the gradients at and beside Tl. In our tests it moved some heavy elements' by next to nothing, and Bi's in Bi₂Se₃ by over half.", "The remaining notes are on the crystal's structure and ground state.", "The gap of a halide in r²SCAN+rVV10 is typically 25 to 35% too narrow, by our tests."], "structure": {"cell": {"a": 10.329}, "sites": [["Cs", "8c", 0.25, 0.25, 0.25], ["Li", "4a", 0, 0, 0], ["Tl", "4b", 0.5, 0.5, 0.5], ["Cl", "24e", 0.2488, 0, 0]], "relaxed_in": "r²SCAN+rVV10", "starting_structure": "a calculated one from the Materials Project"}, "values": {"sites": {"Cs": {"Vzz_1e21_V_per_m2": 0.0}, "Li": {"Vzz_1e21_V_per_m2": 0.0}, "Tl": {"Vzz_1e21_V_per_m2": 0.0}, "Cl": {"Vzz_1e21_V_per_m2": 14.5, "asymmetry": 0.0, "Vzz_axis": "along ⟨100⟩ (along its bonds to Li and Tl)", "isotope": "35Cl", "quadrupole_coupling_size_MHz": 28.6, "highest_NQR_line_MHz": 14.3}}}, "ground_state": {"method": "r²SCAN+rVV10", "program": "dft", "energy_above_hull_meV_per_atom": 0, "magnetic_order": "none"}, "notes_on_the_results": {"notes": ["Among the atoms of Cl, Vzz lies along 3 different directions.", "By Löwdin's projections, Cl's p orbital along the axis of Vzz holds 1.68 electrons, and the two across it 1.88 each on average. These counts move charge from anions to cations, so they compare only between sites with like neighbours, and to about 0.03 electron. In our tests such counts followed large changes of a gradient, but not always those of about 10%."]}, "run_times": {"this_property": ["r²SCAN+rVV10 single point with electric field gradients (10 atoms, 5×5×5 k-mesh): 14 s on 4 vCPUs (Intel Xeon).", "r²SCAN+rVV10 single point (10 atoms, 5×5×5 k-mesh): 18 s on 4 vCPUs (Intel Xeon).", "Together these used 2.1 vCPU-minutes."]}}